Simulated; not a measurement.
{"formula": "NaLiMgSe2", "space_group": "P3m1", "property": "orbital make-up of the electronic states", "method": {"name": "r²SCAN, with Löwdin's projections of the states", "program": "our DFT code", "known_error": "In our tests on 61 crystals, our DFT code and VASP agreed within 0.05 eV on a centre and 1 point on a share nine times in ten, but another choice of orbitals often changes a share by 10 to 60% of itself, and typically moves a centre by 0.1 eV, or by 0.3 for an early metal's d and 0.7 for a metal's p."}, "notes": ["Our DFT code projects the states on free atoms' orbitals, made orthogonal by Löwdin's method, and our own script averages over energy, so counts and shares are approximate.", "A shell's centre is the mean energy of the middle 80% of its filled states, over all its element's atoms, and its marks are the means around their 10% and 90% points. Its count includes its share of the bonds, so a formally empty shell has one too.", "Energies are from the valence-band top, and states are counted down to −17 eV. A shell may have gaps between its marks, so its centre is a mean and needn't be a level. Weight in a distant band can pull a mark far out, and the centre too.", "The shares of the highest filled and the lowest empty state are means over any states that are degenerate with them. Those within 0.3 eV can differ, since a flatter band nearby can outweigh that state.", "These states are calculated without spin–orbit coupling, which would split Se 4p.", "The remaining notes are on the crystal's structure and ground state.", "The gap in r²SCAN is typically 20 to 30% too narrow, by our tests."], "caution": "Some of these results are doubtful; see the notes after them.", "values": {"filled_shells": {"Se 4p": {"electrons_per_atom": 5.4, "centre_eV": -1.49, "lower_mark_eV": -3.0, "upper_mark_eV": -0.5}}, "shares_within_0.3_eV_of_the_valence_band_top_percent": {"Se 4p": 98, "the rest": 2}, "shares_within_0.3_eV_of_the_conduction_band_bottom_percent": {"Se 4p": 6, "the rest": 94}, "shares_of_the_highest_filled_state_percent": {"Se 4p": 98, "the rest": 2}, "shares_of_the_lowest_empty_state_percent": {"Se 4p": 1, "the rest": 99}}, "structure": {"cell": {"a": 4.255, "c": 7.11}, "sites": [["Na", "1a", 0, 0, 0], ["Li", "1b", "1/3", "2/3", 0.315], ["Mg", "1c", "2/3", "1/3", 0.5903], ["Se", "1b", "1/3", "2/3", 0.7135], ["Se", "1c", "2/3", "1/3", 0.2338]], "relaxed_in": "r²SCAN", "starting_structure": "a calculated one, made by putting other elements into a structure from the Materials Project or the Crystallography Open Database and relaxing it with the learned potential PET-OMat"}, "ground_state": {"method": "r²SCAN", "program": "our DFT code", "energy_above_hull_meV_per_atom": 0, "magnetic_order": "none"}, "notes_on_the_results": {"notes": ["The rest of the states lies in shells that aren't named, such as most elements' outer s, or in no orbital, as between the atoms. At the conduction-band bottom it is so large that the named shells are a poor description. Most metals' empty p shells aren't projected on, so their neighbours' counts and shares take in part of that weight."]}, "run_times": {"this_property": ["Our DFT code, r²SCAN single point with density of states (5 atoms, 196 k-points, 1,800-point k-mesh for the density of states): 40 s on 4 vCPUs (Intel Xeon)."]}}